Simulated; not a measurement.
{"formula": "La2FeC", "space_group": "Immm", "property": "orbital make-up of the electronic states", "method": {"name": "r²SCAN+rVV10, with Löwdin's projections of the states", "program": "our DFT code", "known_error": "In our tests on 61 crystals, our DFT code and VASP agreed within 0.05 eV on a centre and 1 point on a share nine times in ten, but another choice of orbitals often changes a share by 10 to 60% of itself, and typically moves a centre by 0.1 eV, or by 0.3 for an early metal's d and 0.7 for a metal's p."}, "notes": ["Our DFT code projects the states on free atoms' orbitals, made orthogonal by Löwdin's method, and our own script averages over energy, so counts and shares are approximate.", "A shell's centre is the mean energy of the middle 80% of its filled states, over all its element's atoms, and its marks are the means around their 10% and 90% points. Its count includes its share of the bonds, so a formally empty shell has one too.", "Energies are from the Fermi level, and states are counted down to −12 eV, or −17 for La 5d and C 2p. A shell may have gaps between its marks, so its centre is a mean and needn't be a level. Weight in a distant band can pull a mark far out, and the centre too.", "Densities of states are of both spins, and are converged to about 5%, except beside narrow peaks and in dips. Those at the Fermi level are averaged over about 0.1 eV, so beside a steep edge they take in its tail.", "The rest of the states lies in shells that aren't named, such as most elements' outer s, or in no orbital, as between the atoms. Most metals' empty p shells aren't projected on, so their neighbours' counts and shares take in part of that weight.", "The d shell of La is wide enough to take in part of the neighbours' states, so its weight in the filled states and at the Fermi level can be too high.", "The f shell of La is empty in the free atom, so its count is mixed in from other states, and its weight in the filled states and at the Fermi level depends much on the projection.", "The remaining notes are on the crystal's structure and ground state.", "r²SCAN puts the magnetic metals Cr, Fe and Co too low in energy beside many of their compounds, so one that has been made can seem unstable, most of all where that element is among its competing phases.", "r²SCAN+rVV10 can give a metal moments that are too large, or that the real one lacks, and can choose the wrong order."], "caution": "The crystal's structure or ground state is in some doubt; see the notes after the results.", "values": {"filled_shells": {"La 5d": {"electrons_per_atom": 2.1, "centre_eV": -1.76, "lower_mark_eV": -6.0, "upper_mark_eV": -0.3}, "La 4f": {"electrons_per_atom": 0.1, "centre_eV": -1.82, "lower_mark_eV": -5.5, "upper_mark_eV": -0.3}, "Fe 3d": {"electrons_per_atom": 6.6, "centre_eV": -2.48, "lower_mark_eV": -4.3, "upper_mark_eV": -0.8}, "C 2p": {"electrons_per_atom": 3.3, "centre_eV": -3.01, "lower_mark_eV": -5.0, "upper_mark_eV": -1.4}}, "states_at_the_fermi_level_per_eV_per_atom": 0.56, "mean_states_per_eV_per_atom_in_ranges_from_the_fermi_level": {"−1.5 to 0 eV": 0.84, "−0.3 to 0 eV": 0.62, "0 to 0.3 eV": 0.6, "0 to 1.5 eV": 1.01}, "shares_at_the_fermi_level_percent": {"La 5d": 52, "Fe 3d": 16, "C 2p": 6, "La 4f": 5, "the rest": 21}, "states_at_the_fermi_level_per_eV_per_atom_of_its_element": {"La 5d": 0.59, "La 4f": 0.056, "Fe 3d": 0.35, "C 2p": 0.15}}, "structure": {"cell": {"a": 3.753, "b": 3.704, "c": 14.625}, "sites": [["La", "4i", 0, 0, 0.3771], ["Fe", "2a", 0, 0, 0], ["C", "2b", 0, 0.5, 0.5]], "relaxed_in": "r²SCAN+rVV10", "starting_structure": "a calculated one from the Alexandria database"}, "ground_state": {"method": "r²SCAN+rVV10", "program": "our DFT code", "energy_above_hull_meV_per_atom": 24, "magnetic_order": "antiferromagnetic"}, "notes_on_the_results": {"notes": ["Within 1.5 eV of the Fermi level the density of states, per eV and atom and averaged over about 0.1 eV, is highest (1.55) at the upper end of that range. Within 1.5 eV of the Fermi level it is lowest (0.52) at +0.05 eV.", "The remaining notes are on the crystal's structure and ground state.", "In its magnetic order, a distortion strains the crystal by up to 0.5% and shifts atoms by up to 0.02 Å, which is averaged out in the structure that is given."]}, "run_times": {"this_property": ["Our DFT code, r²SCAN+rVV10 single point with density of states (8 atoms, 500 k-points, 2,916-point k-mesh for the density of states, spin-polarised): 1.7 min on 16 vCPUs (AMD EPYC)."]}}